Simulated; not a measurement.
{"formula": "K2BiInO4", "space_group": "P2/m", "property": "refractive index and optical absorption", "method": {"name": "r²SCAN by independent particles, moved to HSE06's gap, without excitons, local fields, phonons or spin–orbit coupling", "program": "dft", "known_error": "In our tests on 54 crystals with direct gaps over 1.2 eV, it missed the refractive index measured below the gap by 3% on average, while Abbe numbers were about a quarter too high, and absorption near the edge was often only half the measured."}, "notes": ["If p, d or f levels of Bi form a band edge, spin–orbit coupling mixes them, which can brighten a weak or forbidden transition, though not one that parity forbids, and can shrink the spread between polarisations.", "The onsets share the error of HSE06's gap. In our tests on 56 compounds of Tl, Pb or Bi, HSE06 without spin–orbit coupling missed the measured gap by 0.5 eV on average, and was usually too wide.", "Coordinates of k are in the reciprocal axes of the conventional cell.", "The remaining notes are on the crystal's structure and ground state.", "The gap of an oxide of Zn, Cd, In or tetravalent Sn in r²SCAN is often half the real one.", "With spin–orbit coupling a gap in r²SCAN is usually too narrow, so it needn't be nearer the real one than the gap without."], "caution": "Some of these results are doubtful; see the notes after them.", "values": {"refractive_index_at_long_wavelengths": 2.08, "electronic_permittivity": 4.34, "refractive_index_at_589_nm": 2.17, "refractive_index_at_589_nm_by_polarisation": {"perpendicular to the ab plane": 2.07, "along b": 2.19, "along a": 2.25}, "birefringence_at_long_wavelengths": 0.161, "birefringence_at_589_nm": 0.18, "abbe_number": 17, "onset_of_direct_absorption_at_1_per_μm_eV": 3.46, "onset_above_band_gap_eV": 0.78, "onset_of_direct_absorption_at_10_per_μm_eV": 3.95, "direct_absorption_at_589_nm_per_μm": 0, "efficiency_of_an_ideal_solar_cell_0.5_μm_thick_by_direct_absorption_percent": 1.2}, "structure": {"cell": {"a": 6.024, "b": 3.447, "c": 6.463, "beta": 107.77}, "sites": [["K", "1a", 0, 0, 0], ["K", "1e", 0.5, 0.5, 0], ["Bi", "1f", 0, 0.5, 0.5], ["In", "1g", 0.5, 0, 0.5], ["O", "2m", 0.2533, 0, 0.6961], ["O", "2n", 0.2858, 0.5, 0.3115]], "relaxed_in": "r²SCAN", "starting_structure": "a calculated one from the Alexandria database"}, "ground_state": {"method": "r²SCAN", "program": "dft", "energy_above_hull_meV_per_atom": 82, "magnetic_order": "none"}, "notes_on_the_results": {"notes": ["Every transition is moved up by 0.69 eV, which makes the least direct gap 3.36 eV, as in HSE06. The band gap in HSE06 is 2.68 eV, and without phonons nothing is absorbed between the two.", "The transition across r²SCAN's least direct gap, at the zone-boundary point k = (0, 0, 0.5), is weak: its Kane energy 2|p|²/m is 0.46 eV, as a mean over polarisations. The first transition at that point whose mean Kane energy is 1 eV or more lies 1.19 eV higher.", "Some polarisation reaches 1 per μm at 3.38 eV, and at 3.85 eV all of them do, a spread of 0.47 eV. The first polarisation lies nearly perpendicular to the ab plane and the last along b, 90° apart.", "Up to 10 eV, the mean ε₂, smoothed by 0.1 eV, has peaks of 3.5 at 4.8 eV, 6.3 at 5.9 eV and 3.8 at 9.0 eV.", "Sunlight (AM1.5G) offers 4.2 mA/cm² above the band gap of 2.68 eV, of which a film 500 nm thick on a mirror, with no reflection at its front, absorbs 0.5 by direct transitions. With only the radiative loss of a perfect absorber with that gap, a film's efficiency would be 1.2%. With so indirect a gap a real film also absorbs with a phonon's help, as silicon does, and could be far more efficient.", "Spin–orbit coupling, which is left out, narrows the least direct gap by 0.30 eV, and may move the onsets by as much. A solar cell's efficiency could be far from this one."]}, "run_times": {"this_property": ["HSE06 single point with band energies (8 atoms, 80 k-points, bands at 4 k-points): 10 s on 16 vCPUs (Intel Xeon).", "r²SCAN single point with independent-particle optics (8 atoms, 140 k-points, 70-point k-mesh for the optics, 62 bands, k·p interpolation between the k-points): 17 s on 4 vCPUs (Intel Xeon).", "r²SCAN single point with independent-particle optics (8 atoms, 140 k-points, 1 k-point for the optics, 14 empty bands): 10 s on 4 vCPUs (Intel Xeon).", "Together these used 4.5 vCPU-minutes."]}}